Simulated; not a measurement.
{"formula": "SrMgPt2Ge2", "space_group": "P-3m1", "property": "relaxed structure and formation energy", "method": {"name": "r²SCAN", "program": "our DFT code", "known_error": "On alloys and other crystals with few anions or none in our tests, it missed measured formation enthalpies by 0.05 eV per atom and volumes by 1.5% on average. Its competing phases and elements may have used any of our builds. Put on one zero, their energies agreed within 0.13 meV per atom in nine of ten, but about one magnetic run in fifty ended in another state."}, "notes": ["A learned potential took the relaxation's first steps, and DFT finished it. No distortion of lower symmetry was looked for, except any that an order of spins or orbitals brings, so the crystal may be unstable against one.", "The values with spin–orbit coupling rest on a further run, with no atom moved. All the others leave it out. In our tests on six compounds, our DFT code and VASP differed by 0.01 eV per atom on average in the coupling's effect on the formation energy.", "The hull is built from a list of measured and predicted phases of these elements, in the same method. Most of those were relaxed by a learned potential and then loosely by DFT, which in a few left the potential's cell as it was.", "In our tests the cohesive energies of 22 transition metals missed by 0.4 eV per atom on average, and a compound carries its elements' errors in proportion.", "The states at the Fermi level are averaged over about 0.1 eV.", "The formation energy is relative to fcc Sr (ferromagnetic in r²SCAN, unlike the real metal; the moments lower that metal by about 8 meV per Sr atom), hcp Mg, fcc Pt and diamond Ge.", "Our list of phases has no other structure of this formula, so none was compared."], "structure": {"cell": {"a": 4.345, "c": 7.362}, "sites": [["Sr", "1a", 0, 0, 0], ["Mg", "1b", 0, 0, 0.5], ["Pt", "2d", "1/3", "2/3", 0.3206], ["Ge", "2d", "1/3", "2/3", 0.6975]], "relaxed_in": "r²SCAN", "before_relaxation": {"source": "a calculated one from the Alexandria database", "space_group": "P-3m1", "cell": {"a": 4.403, "c": 7.309}, "sites": [["Sr", "1a", 0, 0, 0], ["Mg", "1b", 0, 0, 0.5], ["Pt", "2d", "1/3", "2/3", 0.3208], ["Ge", "2d", "1/3", "2/3", 0.6991]]}}, "values": {"formation_energy_eV_per_atom": -0.841, "energy_above_hull_meV_per_atom": 0, "cohesive_energy_eV_per_atom": 4.61, "band_gap_eV": 0.0, "states_at_fermi_level_per_eV_per_atom": 0.38, "unenhanced_sommerfeld_coefficient_mJ_per_K2_per_mol_of_atoms": 0.9, "density_g_per_cm3": 8.93, "volume_Å3_per_atom": 20.06, "magnetic_order": "none", "formation_energy_with_spin_orbit_eV_per_atom": -0.819, "band_gap_with_spin_orbit_eV": 0.0, "states_at_fermi_level_with_spin_orbit_per_eV_per_atom": 0.4, "dimensions_of_bonding": 3, "is_polar": false, "nearest_neighbours_Å": {"Pt–Ge": 2.51, "Mg–Pt": 2.84, "Sr–Ge": 3.35}, "neighbours": {"Sr": "6 Ge at 3.35 Å, 6 Pt at 3.44 Å and 2 Mg at 3.68 Å", "Mg": "6 Pt at 2.84 Å, 6 Ge at 2.90 Å and 2 Sr at 3.68 Å", "Pt": "4 Ge (3 at 2.51 and 1 at 2.77 Å), 3 Mg at 2.84 Å and 3 Sr at 3.44 Å", "Ge": "4 Pt (3 at 2.51 and 1 at 2.77 Å), 3 Mg at 2.90 Å and 3 Sr at 3.35 Å"}, "shortest_distances_of_other_pairs_Å": {"Pt–Pt": 3.64, "Ge–Ge": 3.84}, "lowest_mixture_of_other_formulas": [{"formula": "SrPtGe2", "space_group": "Cmcm", "share_of_atoms": 0.667, "formation_energy_eV_per_atom": -0.79, "structure_is_by_analogy": true}, {"formula": "MgPt", "space_group": "P4/mmm", "share_of_atoms": 0.333, "formation_energy_eV_per_atom": -0.912, "structure_is_by_analogy": true}], "energy_above_that_mixture_meV_per_atom": -10}, "notes_on_the_results": {"notes": ["The relaxed crystal is itself among the listed phases, one from Alexandria.", "No lower state came from starting with parallel or opposed spins."]}, "run_times": {"relaxation_and_ground_state": ["The learned potential PET-MAD, first guess at the structure, which DFT may not use (6 atoms): 14 s on 4 vCPUs (AMD EPYC).", "Our DFT code, r²SCAN single point, 10 runs: from 7 s (6 atoms, 320 k-points, light settings) to 15 s (12 atoms, 192 k-points, spin-polarised, light settings) on 4 vCPUs (AMD EPYC), summing to 1.7 min.", "Our DFT code, r²SCAN single point, 2 runs (12 atoms, 160 k-points, spin-polarised, light settings): 8 to 11 s each on 16 vCPUs (AMD EPYC).", "Our DFT code, r²SCAN relaxation (6 atoms, 375 k-points, 4 steps): 14 s on 4 vCPUs (AMD EPYC).", "Our DFT code, r²SCAN relaxation (6 atoms, 972 k-points, 5 steps): 10 s on 16 vCPUs (AMD EPYC).", "Our DFT code, r²SCAN single point with band energies (6 atoms, 450 k-points, bands at 237 k-points): 21 s on 4 vCPUs (AMD EPYC).", "Our DFT code, r²SCAN single point with density of states (6 atoms, 196 k-points, 1,568-point k-mesh for the density of states): 10 s on 4 vCPUs (AMD EPYC).", "Our DFT code, r²SCAN+SOC single point with density of states (6 atoms, 196 k-points, 1,568-point k-mesh for the density of states): 14 s on 16 vCPUs (AMD EPYC).", "Together these used 22 vCPU-minutes."]}}